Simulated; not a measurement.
{"formula": "TbIrGe2", "space_group": "Immm", "property": "surface energy and work function", "of": {"face": "(0 0 1)", "terminations": ["2 Tb, with 2 Ge at 1.24 Å beneath it as cut", "2 Ge, with 2 Ir at 1.10 Å beneath it as cut"]}, "method": {"name": "r²SCAN on a slab", "program": "our DFT code", "known_error": "In our r²SCAN tests, work functions were 0.2 eV too low on average and up to 0.7 (37 faces of 16 crystals), and five elements' mean surface energies within 21% of measurement; compounds' are untested."}, "notes": ["The surface stress is rough: in our test on one face of a metal, it went from 0.8 to 1.9 N/m with the mesh and the thickness.", "The cut breaks 26.5 Tb–Ge (3.25 to 3.38 Å), 10.6 Tb–Ir (3.17 Å) and 5.3 Ge–Ge (2.47 to 2.49 Å) bonds per nm², for the two new faces together.", "The slab's two sides differ, so its energy and stress are their means, and any pair of numbers is in the order of the terminations.", "The slab is bare and stoichiometric. A learned potential (PET-OMat) chose its cut and starting positions, from which r²SCAN relaxed it, with its middle held. A reconstruction may have been missed, and no other thickness was tried.", "The values leave out spin–orbit coupling.", "The remaining notes are on the crystal's structure and ground state.", "Tb is calculated as trivalent, with its 4f electrons held in the core, so their moment and levels are left out. Its PAW file is pslibrary's, regenerated with an added f projector that was set by agreement with VASP.", "The ground state's values with spin–orbit coupling are our DFT code's without it, plus the changes that VASP finds in r²SCAN, since our DFT code can't add it with our PAW files that hold 4f electrons in the core."], "values": {"mean_surface_energy_J_per_m2": 1.36, "work_function_eV": [2.37, 4.72], "mean_tensile_surface_stress_averaged_over_directions_N_per_m": -0.1, "outer_atoms_move_out_from_slab_middle_A": [{"Tb": -0.44}, {"Ge": {"least": -0.22, "greatest": -0.12}}]}, "structure": {"cell": {"a": 4.27, "b": 8.844, "c": 16.072}, "sites": [["Tb", "4g", 0, 0.2397, 0], ["Tb", "4i", 0, 0, 0.206], ["Ir", "8l", 0, 0.2484, 0.3547], ["Ge", "4i", 0, 0, 0.4225], ["Ge", "4j", 0.5, 0, 0.0767], ["Ge", "8l", 0, 0.3458, 0.201]], "relaxed_in": "r²SCAN", "starting_structure": "a measured one from the Crystallography Open Database", "slab": {"atoms": 32, "thickness_A": 16.1, "surface_cell": {"a": 4.27, "b": 8.84, "gamma": 90.0}}}, "ground_state": {"method": "r²SCAN", "program": "our DFT code", "energy_above_hull_meV_per_atom": 0, "magnetic_order_without_4f_moments": "none"}, "notes_on_the_results": {"notes": ["Another cut of this face gives 1.32 J/m²."]}, "run_times": {"this_property": ["The learned potential PET-OMat, first guess at the structure, which DFT may not use (16 atoms): 8 s on 4 vCPUs (AMD EPYC).", "The learned potential PET-OMat, screening and relaxations of candidate slabs, 3 runs (at most 112 atoms): from 39 s (1 face) to 6.9 min (14 faces) on 16 vCPUs (AMD EPYC), summing to 8.5 min.", "Our DFT code, r²SCAN relaxation in a fixed cell, 4 runs (cell with vacuum): from 47 s (32 atoms, 45 k-points, 5 steps) to 3.5 min (64 atoms, 25 k-points, 6 steps) on 16 vCPUs, summing to 7.8 min.", "Our DFT code, r²SCAN single point, 8 runs: from 47 s (32 atoms, 91 k-points, cell with vacuum) to 2.5 min (16 atoms, 868 k-points) on 16 vCPUs, summing to 12 min.", "Together these used 7.5 vCPU-hours.", "These runs were for 4 cuts of its faces together."]}}